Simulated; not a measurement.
{"formula": "Mg2Mn3O8", "space_group": "R-3m", "property": "relaxed structure and formation energy", "method": {"name": "r²SCAN+U (U = 1.7 eV on Mn)", "program": "dft", "known_error": "On oxides and halides with a U in our tests, it missed measured formation enthalpies by 0.03 eV per atom and volumes by 1% on average. Its competing phases and elements may have used any of our builds. Put on one zero, their energies agreed within 0.13 meV per atom in nine of ten, but about one magnetic run in fifty ended in another state."}, "notes": ["A learned potential took the relaxation's first steps, and DFT finished it. No distortion of lower symmetry was looked for, except any that an order of spins or orbitals brings, so the crystal may be unstable against one.", "The hull is built from a list of measured and predicted phases of these elements, in the same method. Most of those were relaxed by a learned potential and then loosely by DFT, which in a few left the potential's cell as it was.", "The energies of the metals with a U, and of O₂, F₂ and Cl₂, each have a shift that is fitted to measured formation enthalpies.", "A label such as O1 counts that element's sites, in the structure's order.", "The formation energy is relative to hcp Mg, Mn's fitted energy and O₂'s fitted energy.", "In our tests on oxides, the gap in r²SCAN with a U missed measured ones by 0.5 eV on average, and was about as often too wide as too narrow.", "r²SCAN+U can choose the wrong magnetic order, or give one to a crystal that really has none."], "structure": {"cell": {"a": 5.651, "c": 14.318}, "sites": [["Mg", "6c", 0, 0, 0.3511], ["Mn", "9d", 0.5, 0, 0.5], ["O", "6c", 0, 0, 0.0986], ["O", "18h", 0.1539, 0.8461, 0.2412]], "relaxed_in": "r²SCAN+U (U = 1.7 eV on Mn)", "before_relaxation": {"source": "a guess, made by putting other elements into another crystal's structure, and relaxing or resizing it with learned potentials", "space_group": "R-3m", "cell": {"a": 5.639, "c": 14.264}, "sites": [["Mg", "6c", 0, 0, 0.3506], ["Mn", "9d", 0.5, 0, 0.5], ["O", "6c", 0, 0, 0.0982], ["O", "18h", 0.1542, 0.8458, 0.2411]]}}, "values": {"formation_energy_eV_per_atom": -2.27, "energy_above_hull_meV_per_atom": 0, "band_gap_eV": 2.3, "gap_is_direct": false, "least_direct_gap_eV": 2.53, "density_g_per_cm3": 4.29, "volume_Å3_per_atom": 10.15, "magnetic_order": "ferromagnetic", "kind_of_order_is_decided_in_this_method": true, "net_moment_μB_per_formula_unit": 9.0, "dimensions_of_bonding": 3, "is_polar": false, "nearest_neighbours_Å": {"Mn–O": 1.9, "Mg–O": 2.05}, "neighbours": {"Mg": "6 O (3 at 2.05 and 3 at 2.18 Å) [MgO₆ trigonal prism]", "Mn": "6 O at 1.90 Å [MnO₆ octahedron, angles 84 to 96°]", "O1": "3 Mn at 1.90 Å", "O2": "2 Mn at 1.90 Å and 2 Mg at 2.05 and 2.18 Å"}, "shortest_distances_of_other_pairs_Å": {"Mn–Mn": 2.83, "Mg–Mn": 3.1, "Mg–Mg": 3.3}, "lowest_mixture_of_other_formulas": [{"formula": "MgMnO3", "space_group": "R-3", "share_of_atoms": 0.769, "formation_energy_eV_per_atom": -2.39, "structure_is_from": "the Materials Project"}, {"formula": "MnO2", "space_group": "P4_2/mnm", "share_of_atoms": 0.231, "formation_energy_eV_per_atom": -1.836, "structure_is_from": "the Materials Project"}], "energy_above_that_mixture_meV_per_atom": -8}, "notes_on_the_results": {"notes": ["Through its 6 O, Mg shares edges with 3 Mg and 3 Mn, and corners with 6 Mn. Through its 6 O, Mn shares edges with 2 Mg and 4 Mn, and corners with 4 Mg.", "Another structure of this formula, one from the Materials Project in space group Pmn2_1, lies 5 meV per atom above the crystal, which counts as a tie, and has nearly the same volume.", "The relaxed crystal is itself among the listed phases, one built by analogy with a form of Ca₂Pt₃O₈.", "Occupations of the d shells' natural orbitals, out of 1 for each spin, with U = 1.7 eV on Mn: Mn, majority 0.99 × 3, 0.50, 0.48 and minority 0.33 × 2, 0.14, 0.11, 0.10.", "The band gap is indirect, from the zone-boundary point k = (0, 0, 1.5) to a point near k = (0, 0.45, 0.12). Both edges of the gap belong to the majority spin. The least direct gap within one spin lies at a point near k = (0.02, 0.4, 0.05). Here k is in the reciprocal axes of the conventional cell."]}, "run_times": {"relaxation_and_ground_state": ["The learned potential PET-OMat, first guess at the structure, which DFT may not use (13 atoms): 11 s on 4 vCPUs (AMD EPYC).", "r²SCAN+U single point, 12 runs: from 6 s (13 atoms, 4×4×4 k-mesh, light settings) to 26 s (26 atoms, 32 k-points, spin-polarised, light settings) on 4 vCPUs (AMD EPYC), summing to 3.5 min.", "r²SCAN+U single point (26 atoms, 200 k-points, spin-polarised): 12 s on 16 vCPUs (AMD EPYC).", "r²SCAN+U relaxation (13 atoms, 4×4×4 k-mesh, spin-polarised, 6 steps): 17 s on 4 vCPUs (AMD EPYC).", "r²SCAN+U single point with band energies, 3 runs (13 atoms, 400 k-points, spin-polarised): from 11 s (bands at 62 k-points) to 14 s (bands at 41 k-points) on 16 vCPUs (AMD EPYC), summing to 37 s.", "Together these used 29 vCPU-minutes."]}}